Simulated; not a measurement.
{"material": "amorphous SiO₂/largely crystalline HfO₂ with an oxide layer of 75% Eu and 25% Pr", "family": "dipole layers between amorphous silica and largely crystalline hafnia", "design": {"dopant": "Eu", "codopant": "Pr", "share": 25}, "added_cations_1e14_per_cm2": {"Eu": 5.44, "Pr": 1.81}, "method": "Learned potentials made this structure. NEP89 quenched the two films, and PET-MAD relaxed them, and then, with every mass set to 25 u, melted the middle of the stack at 5000 K, held it at 3200 K for 4.5 ps, cooled it to 1400 K in 9 ps and then to 100 K, and relaxed it. r²SCAN in VASP at 420 eV (PAW, Γ point, dipole correction) then relaxed it for up to 12 steps, towards 0.12 eV/Å. Atoms tagged 0 stayed where the potentials put them, and those tagged 2 moved as one body. A threshold shift is the vacuum step of a blank, which is the same stack with a layer of HfO₂, less this stack's. The learned potential is poor for open 4f shells, so it melted Y in place of Eu, and only the DFT relaxation tells the two apart. There Eu is trivalent, with its 4f electrons held in the core, so their levels are left out of the gap. The learned potential is poor for open 4f shells, so it melted La in place of Pr, and only the DFT relaxation tells the two apart. There Pr is trivalent, with its 4f electrons held in the core, so their levels are left out of the gap. Our DFT code has no PAW file of Eu, Gd or Yb with 4f in the core, so VASP calculated these cells. The undoped ones are our DFT code's.", "check_against_measurements": "This method missed its check: for six elements, differences between mean shifts were 0.32 V off, where 0.25 was allowed and predicting no change gives 0.44. That supports a large change's direction, and not its size. The other quantities are unchecked. No measured shift was compared for Eu. No measured shift was compared for Pr.", "limits": "There is no silicon channel, gate metal or fixed charge, and the layer was put at the interface by hand. The potentials have no explicit long-range electrostatics. PET-MAD's energies favour large dipoles more than r²SCAN's do, so it probably exaggerates differences between layers. The slab's free faces can set its gap. The melt's height is fixed by an assumed volume for each oxide, which the added thickness mostly repeats.", "note": "This is one small glass. Its step scatters from glass to glass by 0.6 to 1.2 V, depending on the layer, so only the mean of many is a prediction. A state's shares are of its weight inside VASP's PAW spheres, and another division would give other shares.", "caution": "Some of these results are doubtful; see the notes after them.", "zero_of_the_shifts": "The blank only adds HfO₂ to HfO₂, which should shift nothing, yet its vacuum step lies 0.26 ± 0.05 V from that of the stack with no layer, for an unknown cause. So the zero of these shifts is unsure by about that much, and those from the blank were mostly more negative than the measured ones.", "threshold_shift_of_all_cells_V": {"mean": -0.383, "standard_error": 0.066, "cells": 128, "mean_from_the_stack_with_no_layer": -0.118}, "r2SCAN": {"vacuum_step_hafnia_less_silica_eV": -0.987, "slab_gap_eV": 4.273, "highest_filled_state_shares": {"O": 0.95, "Si": 0.0, "Hf": 0.05, "Eu": 0.0, "Pr": 0.0}, "lowest_empty_state_shares": {"O": 0.13, "Si": 0.0, "Hf": 0.59, "Eu": 0.27, "Pr": 0.01}, "threshold_shift_V": -0.854, "largest_force_left_eV_per_angstrom": 1.346, "dopants": {"Eu": {"effective_coordination_number": 5.49, "oxygen_bond_angstrom": 2.339, "share_of_its_oxygens_on_Si": 0.38, "share_of_its_oxygens_on_Hf": 0.62}, "Pr": {"effective_coordination_number": 6.59, "oxygen_bond_angstrom": 2.501, "share_of_its_oxygens_on_Si": 0.14, "share_of_its_oxygens_on_Hf": 0.93}}, "Si_O_Si_bridges": 43, "oxygens_on_one_Si": 10, "O_O_bonds": 0}, "structure_from_the_learned_potentials": {"cell_angstrom": [10.5, 10.5, 30.0], "elements": "O Si O Si O O Si Si O Si O Si O O O O Si O O O O Si Si O O O Si O O O O O Si O O O O Si O O O O Si O O Si Si Si O O O Si O O Si O O O O O O Si Si O O O O O Si Si Si Si O Hf O O Hf O O O Hf Hf O O O Hf O Hf O Hf O O Hf O O O O Hf O O O O O Hf Hf O O Hf Hf O O Hf Hf O Hf O O Hf O O O O O O O O Hf O Hf O Hf O O O O O O Hf O O O Hf Hf Hf O O O O O Eu Eu Eu Pr Eu O O O Pr O Eu Eu O O O", "tags": "00111000011111000101011110011001010101110110101111110011011000000000001111222222211212111121222212111111212122222222212111122221112212121111211111111111111111111111", "positions_angstrom": [[10.264, 2.8, 5.69], [2.263, 7.018, 7.234], [1.817, 10.477, 16.187], [6.884, 10.468, 12.47], [4.145, 9.015, 10.162], [3.798, 2.827, 8.479], [10.419, 5.594, 7.73], [8.931, 3.667, 6.199], [3.517, 6.931, 6.231], [9.013, 5.604, 12.174], [4.796, 1.184, 10.326], [4.055, 2.598, 10.076], [8.476, 3.976, 12.218], [6.506, 9.8, 11.023], [2.628, 7.058, 8.815], [5.298, 7.05, 8.055], [6.586, 6.3, 8.647], [4.968, 0.027, 15.876], [7.691, 7.498, 8.712], [8.818, 6.346, 10.761], [1.378, 5.684, 7.051], [0.445, 0.725, 12.728], [4.816, 9.684, 14.435], [9.089, 2.422, 10.154], [1.59, 1.805, 13.256], [4.754, 1.205, 6.538], [3.985, 2.627, 6.875], [7.88, 9.574, 13.331], [2.797, 2.467, 11.118], [5.816, 10.239, 8.508], [1.142, 0.468, 6.32], [9.057, 5.129, 16.02], [9.658, 3.0, 8.76], [3.519, 4.854, 16.102], [2.437, 2.69, 6.326], [3.786, 2.702, 13.908], [10.167, 6.987, 8.506], [1.252, 5.31, 13.477], [4.777, 3.928, 10.6], [5.499, 0.137, 13.306], [7.506, 3.908, 5.412], [1.734, 8.371, 10.812], [5.288, 10.162, 10.038], [3.308, 9.922, 7.63], [9.692, 1.816, 12.768], [5.055, 7.336, 6.468], [0.655, 9.449, 10.222], [9.058, 7.442, 9.598], [6.248, 5.899, 10.162], [7.318, 1.532, 12.042], [9.645, 8.819, 10.206], [5.043, 5.444, 11.157], [1.452, 8.335, 6.726], [1.031, 9.946, 8.727], [3.128, 7.746, 10.201], [0.609, 0.247, 11.2], [5.306, 8.948, 6.244], [3.804, 6.521, 11.009], [8.351, 6.24, 13.456], [5.923, 6.235, 5.602], [10.247, 4.506, 8.912], [1.723, 9.815, 7.305], [6.281, 4.722, 6.174], [6.855, 5.044, 7.663], [4.933, 3.802, 6.246], [8.547, 2.899, 7.582], [9.44, 5.187, 6.509], [0.447, 2.175, 8.175], [0.943, 2.064, 6.605], [4.836, 10.209, 7.203], [2.744, 2.874, 12.688], [8.606, 2.423, 11.689], [7.72, 8.66, 16.838], [1.592, 8.791, 14.874], [0.634, 6.444, 24.524], [0.628, 8.886, 24.586], [9.383, 2.498, 24.163], [2.379, 6.493, 22.565], [4.129, 6.443, 24.522], [2.38, 1.246, 22.581], [2.379, 7.739, 24.154], [3.358, 3.748, 17.98], [0.727, 4.261, 14.639], [9.38, 9.218, 22.772], [3.27, 9.461, 14.041], [5.882, 2.498, 24.163], [6.199, 0.274, 18.603], [5.896, 1.067, 20.452], [3.219, 2.775, 19.732], [2.215, 6.211, 20.376], [5.877, 6.497, 22.565], [6.272, 2.925, 20.228], [0.632, 5.08, 23.047], [2.38, 3.964, 22.766], [7.631, 8.886, 24.588], [0.631, 3.642, 24.582], [2.861, 8.175, 16.551], [9.38, 7.742, 24.156], [7.731, 5.307, 20.886], [10.09, 2.156, 16.052], [5.42, 4.185, 18.092], [1.355, 3.468, 17.437], [4.092, 0.27, 20.924], [6.914, 8.642, 18.516], [4.13, 10.332, 23.064], [0.59, 10.406, 20.913], [9.383, 6.494, 22.569], [9.92, 2.733, 17.979], [7.632, 10.334, 23.066], [5.882, 3.968, 22.768], [7.632, 1.2, 24.54], [2.381, 2.496, 24.164], [0.63, 10.332, 23.064], [9.384, 3.964, 22.764], [7.634, 5.08, 23.045], [0.634, 1.199, 24.54], [4.129, 8.884, 24.584], [9.516, 0.967, 20.506], [4.132, 1.198, 24.539], [7.637, 0.16, 20.925], [4.15, 5.354, 20.862], [2.434, 4.487, 12.724], [7.939, 3.055, 17.841], [5.882, 9.222, 22.776], [7.634, 3.643, 24.578], [5.881, 1.25, 22.581], [5.88, 7.74, 24.154], [2.333, 10.447, 18.823], [9.42, 6.321, 20.187], [6.552, 6.404, 18.616], [4.13, 5.08, 23.047], [2.38, 9.219, 22.773], [0.12, 5.479, 12.341], [9.381, 1.245, 22.583], [9.42, 5.186, 18.551], [7.629, 6.446, 24.518], [0.831, 7.435, 19.616], [2.313, 1.191, 20.385], [0.639, 5.204, 20.914], [6.299, 5.95, 15.885], [4.13, 3.641, 24.58], [7.487, 4.978, 17.215], [3.56, 9.942, 17.293], [5.934, 4.877, 20.061], [4.869, 8.55, 18.18], [2.829, 5.735, 18.525], [6.856, 3.293, 15.448], [1.584, 6.701, 14.256], [5.494, 8.248, 14.713], [7.6, 7.869, 14.714], [1.896, 2.116, 15.59], [9.025, 3.469, 14.667], [0.82, 5.804, 16.591], [6.079, 1.854, 16.97], [0.14, 8.041, 16.203], [0.419, 10.009, 13.752], [8.659, 8.09, 19.513], [0.144, 9.219, 18.118], [9.408, 0.745, 18.506], [5.124, 4.432, 14.534], [4.529, 6.714, 16.985], [0.255, 2.406, 19.926], [5.463, 5.347, 12.683], [3.79, 1.995, 17.023]]}, "structure_after_r2SCAN": {"cell_angstrom": [10.5, 10.5, 30.0], "elements": "O Si O Si O O Si Si O Si O Si O O O O Si O O O O Si Si O O O Si O O O O O Si O O O O Si O O O O Si O O Si Si Si O O O Si O O Si O O O O O O Si Si O O O O O Si Si Si Si O Hf O O Hf O O O Hf Hf O O O Hf O Hf O Hf O O Hf O O O O Hf O O O O O Hf Hf O O Hf Hf O O Hf Hf O Hf O O Hf O O O O O O O O Hf O Hf O Hf O O O O O O Hf O O O Hf Hf Hf O O O O O Eu Eu Eu Pr Eu O O O Pr O Eu Eu O O O", "tags": "00111000011111000101011110011001010101110110101111110011011000000000001111222222211212111121222212111111212122222222212111122221112212121111211111111111111111111111", "positions_angstrom": [[10.264, 2.8, 5.69], [2.263, 7.018, 7.234], [1.8, 10.585, 16.041], [6.91, 10.519, 12.467], [4.122, 9.044, 10.139], [3.798, 2.827, 8.479], [10.419, 5.594, 7.73], [8.931, 3.667, 6.199], [3.517, 6.931, 6.231], [9.097, 5.629, 12.147], [4.792, 1.207, 10.347], [4.059, 2.617, 10.058], [8.466, 4.052, 12.12], [6.452, 9.809, 11.067], [2.628, 7.058, 8.815], [5.298, 7.05, 8.055], [6.586, 6.3, 8.647], [4.756, 0.168, 15.927], [7.691, 7.498, 8.712], [8.801, 6.467, 10.821], [1.378, 5.684, 7.051], [0.45, 0.855, 12.65], [4.905, 9.726, 14.54], [9.052, 2.417, 10.127], [1.565, 1.961, 13.152], [4.754, 1.205, 6.538], [3.985, 2.627, 6.875], [7.997, 9.659, 13.257], [2.755, 2.548, 11.021], [5.816, 10.239, 8.508], [1.142, 0.468, 6.32], [9.401, 4.926, 16.461], [9.658, 3.0, 8.76], [3.557, 5.339, 16.043], [2.437, 2.69, 6.326], [3.817, 2.74, 13.769], [10.167, 6.987, 8.506], [1.34, 5.446, 13.375], [4.775, 3.947, 10.604], [5.616, 0.183, 13.439], [7.506, 3.908, 5.412], [1.725, 8.399, 10.809], [5.272, 10.182, 10.04], [3.308, 9.922, 7.63], [9.669, 1.9, 12.735], [5.055, 7.336, 6.468], [0.654, 9.492, 10.224], [9.062, 7.485, 9.592], [6.274, 5.882, 10.156], [7.301, 1.57, 11.993], [9.644, 8.868, 10.189], [5.058, 5.468, 11.145], [1.452, 8.335, 6.726], [1.031, 9.946, 8.727], [3.121, 7.767, 10.194], [0.611, 0.337, 11.134], [5.306, 8.948, 6.244], [3.837, 6.558, 10.994], [8.614, 6.165, 13.574], [5.923, 6.235, 5.602], [10.247, 4.506, 8.912], [1.723, 9.815, 7.305], [6.281, 4.722, 6.174], [6.855, 5.044, 7.663], [4.933, 3.802, 6.246], [8.547, 2.899, 7.582], [9.44, 5.187, 6.509], [0.447, 2.175, 8.175], [0.943, 2.064, 6.605], [4.836, 10.209, 7.203], [2.746, 2.975, 12.58], [8.579, 2.478, 11.659], [7.782, 9.188, 16.976], [1.581, 8.916, 14.772], [0.621, 7.224, 24.453], [0.616, 9.665, 24.514], [9.37, 3.277, 24.092], [2.367, 7.273, 22.494], [4.116, 7.222, 24.451], [2.368, 2.025, 22.51], [2.367, 8.519, 24.083], [3.452, 4.163, 17.907], [0.877, 4.481, 14.618], [9.367, 9.998, 22.701], [3.433, 9.262, 14.058], [5.87, 3.277, 24.092], [6.161, 0.706, 18.7], [5.857, 1.809, 20.401], [3.447, 3.092, 19.594], [2.148, 6.851, 20.253], [5.864, 7.277, 22.493], [6.263, 3.657, 20.188], [0.62, 5.86, 22.976], [2.368, 4.743, 22.695], [7.619, 9.665, 24.516], [0.618, 4.422, 24.511], [2.686, 8.215, 16.597], [9.368, 8.521, 24.084], [7.737, 6.039, 20.842], [10.162, 2.225, 15.835], [5.334, 5.009, 18.154], [1.5, 3.648, 17.309], [4.139, 0.793, 20.891], [6.846, 9.202, 18.625], [4.118, 11.112, 22.992], [0.611, 11.236, 20.878], [9.371, 7.273, 22.497], [9.965, 3.04, 17.63], [7.619, 11.113, 22.994], [5.87, 4.748, 22.697], [7.619, 1.98, 24.469], [2.368, 3.275, 24.092], [0.618, 11.112, 22.993], [9.372, 4.743, 22.693], [7.621, 5.859, 22.974], [0.621, 1.978, 24.469], [4.116, 9.664, 24.512], [9.488, 1.697, 20.368], [4.119, 1.978, 24.468], [7.621, 0.991, 20.891], [4.083, 6.084, 20.805], [2.545, 4.604, 12.665], [7.903, 3.423, 17.878], [5.869, 10.002, 22.705], [7.622, 4.422, 24.507], [5.869, 2.029, 22.51], [5.867, 8.52, 24.083], [2.353, 10.901, 18.707], [9.405, 7.132, 20.254], [6.551, 7.054, 18.664], [4.118, 5.859, 22.976], [2.367, 9.998, 22.701], [0.204, 5.435, 12.206], [9.369, 2.024, 22.511], [9.298, 6.398, 18.419], [7.616, 7.225, 24.447], [0.791, 8.152, 19.561], [2.428, 1.584, 20.287], [0.565, 5.944, 20.872], [6.823, 6.143, 15.941], [4.117, 4.42, 24.508], [7.726, 5.421, 17.536], [3.38, 9.969, 17.282], [5.871, 5.592, 20.101], [4.805, 8.906, 18.206], [2.507, 5.976, 18.519], [6.914, 3.267, 15.12], [1.628, 6.89, 14.053], [5.815, 8.434, 15.015], [8.116, 8.094, 14.838], [2.0, 2.313, 15.506], [9.063, 3.746, 14.624], [1.058, 6.064, 16.489], [6.224, 1.907, 16.739], [-0.098, 8.198, 15.88], [0.488, 10.114, 13.639], [8.55, 8.874, 19.638], [-0.206, 9.535, 17.862], [9.493, 1.117, 18.409], [5.081, 4.458, 14.543], [4.864, 7.026, 16.897], [-0.044, 3.215, 19.659], [5.489, 5.36, 12.664], [4.112, 2.682, 16.724]]}, "notes_on_the_results": {"known_limit": "Where our DFT code holds a lanthanide's 4f shell in the core, it uses pslibrary's PAW files with an added f projector. That projector was set by agreement with VASP, so a repeat in VASP isn't wholly independent. "}, "run_times": ["melt and quench of 2 cells with the learned potential PET-MAD, 64 runs (164 atoms): 2,054 to 5,279 s each on 4 vCPUs (AMD EPYC, Intel Xeon).", "r²SCAN relaxation in VASP, 128 runs (164 atoms): 1,186 to 5,922 s each on 16 vCPUs (AMD EPYC, Intel Xeon).", "HSE06 single point in VASP, 4 runs (164 atoms): 1,214 to 2,394 s each on 16 vCPUs (AMD EPYC)."]}